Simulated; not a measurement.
{"formula": "YNiRuP2", "space_group": "I-4m2", "property": "electric field gradients and quadrupole couplings", "method": {"name": "r²SCAN", "program": "our DFT code", "known_error": "In our tests on 74 crystals, none a known magnet or with a U, 83 quadrupole couplings lay typically 10% from the measured ones, but small ones can be far off, and in four salts with nearly degenerate d orbitals Fe's Mössbauer splittings were mostly 1.6 to 3 times too large."}, "notes": ["The gradients are for atoms at rest. Vzz is the tensor's principal value of largest size. A coupling is the size of eQVzz/h, for the isotope's tabulated quadrupole moment Q (Stone, IAEA, INDC(NDS)-0833, 2021).", "The gradient at Ni is less sure than the known error says. In our repeats of gradients over 0.3 × 10²¹ V/m² that passed our other checks, our DFT code's and VASP's sizes differed by over a quarter at 17 of 48 sites of Ni and 12 of 44 of Ir, against 4% of all others.", "The gradients are those of the magnetic state, whose order, uneven filling of the orbitals or slight distortion can give a site a gradient or an asymmetry that the structure's symmetry forbids. Where it makes a site's atoms differ, the largest is given. An NQR line leaves out the hyperfine field of that order, which would split it."], "caution": "Some of these results are doubtful; see the notes after them.", "structure": {"cell": {"a": 3.891, "c": 9.743}, "sites": [["Y", "2a", 0, 0, 0], ["Ni", "2c", 0, 0.5, 0.25], ["Ru", "2d", 0, 0.5, 0.75], ["P", "4e", 0, 0, 0.3809]], "relaxed_in": "r²SCAN", "starting_structure": "a calculated one from the Alexandria database"}, "values": {"sites": {"Y": {"Vzz_1e21_V_per_m2": -2.2, "asymmetry": 0.0}, "Ni": {"Vzz_1e21_V_per_m2": -0.74, "asymmetry": 0.0, "Vzz_axis": "along c", "isotope": "61Ni", "quadrupole_coupling_size_MHz": 2.9, "highest_NQR_line_MHz": 1.45}, "Ru": {"Vzz_1e21_V_per_m2": -2.51, "asymmetry": 0.0, "isotope": "101Ru", "quadrupole_coupling_size_MHz": 27.9, "highest_NQR_line_MHz": 8.36}, "P": {"Vzz_1e21_V_per_m2": 4.95, "asymmetry": 0.41}}}, "ground_state": {"method": "r²SCAN", "program": "our DFT code", "energy_above_hull_meV_per_atom": 96, "magnetic_order": "antiferromagnetic", "kind_of_order_is_decided_in_this_method": false}, "notes_on_the_results": {"notes": ["By Löwdin's projections, Ni's d orbitals hold 8.87 electrons, and dxy + dx²−y² − (dxz + dyz)/2 − dz² is −0.09, with z along the axis of Vzz. These counts move charge from anions to cations, so they compare only between sites with like neighbours, and to about 0.03 electron. A positive imbalance makes Vzz more positive, but uneven p orbitals, which aren't counted, often outweigh it.", "At Y, Ru and P, a coarser mesh of k-points may change the gradient by up to a quarter, or by 0.04 × 10²¹ V/m² where it is small.", "The remaining notes are on the crystal's structure and ground state.", "The magnetic order is undecided, since the lowest states are too close to rank with confidence. DFT often gives a metal weak moments that the real one lacks, so this one's may not be real."]}, "run_times": {"this_property": ["Our DFT code, r²SCAN single point with electric field gradients, 2 runs (10 atoms, spin-polarised): 29 s (2,700 k-points) and 40 s (1,280 k-points) on 16 vCPUs.", "Our DFT code, r²SCAN single point (10 atoms, 600 k-points, spin-polarised): 49 s on 4 vCPUs (AMD EPYC).", "Together these used 22 vCPU-minutes."]}}